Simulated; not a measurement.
{"material": "amorphous La₀.₇Y₀.₃O₁.₂₉N₀.₁₄ on SiGe₃", "family": "amorphous insulators on silicon, germanium and other cubic channels", "design": {"channel": "SiGe3", "host": "La", "guest": "Y", "share": 0.3, "nitrogen": 0.1}, "what": "one periodic stack of amorphous La₀.₇Y₀.₃O₁.₂₉N₀.₁₄ and SiGe₃(001), with two interfaces", "formula": "La32Y14Ge64N8O73Si24", "method": "A stack is periodic, with two abrupt interfaces on SiGe₃(001), and has no native oxide, interlayer, hydrogen or fixed charge. The insulator has just enough extra anions to take the electrons of the faces' cut bonds. The channel is an unstrained, ordered cell of eight atoms, and not a random alloy. The insulator was melted and quenched between the faces by the learned potential PET-MAD, with every mass set to 25 u, under restraints that keep the channel whole, its back bonds free of anions, the anions apart and the film unpolarised. Then r²SCAN relaxed it for up to about eight steps at one k-point, with the channel's inner planes held, and lined up the two sides by the potentials at their atoms. The insulator's edges are medians over 6 cells of the glass alone, which PET-MAD quenched and r²SCAN relaxed. They are from PBE0 with 1/ε∞ of exact exchange, in one snapshot of PET-MAD's zero-point and 300 K vibrations. The channel's edges are HSE06's at r²SCAN's lattice, with the valence edge raised as spin–orbit coupling raises r²SCAN's. The code is our DFT code, but for the channel's lattice and spin–orbit shift and the glass's ε∞, which are VASP's.", "check_against_measurements": {"summary": "This method failed its check, against internal photoemission from one group on 12 channels and photoemission from seven groups on silicon. Between channels, a change in the insulator's conduction edge over the channel's valence edge was 0.68 eV off (root mean square), where 0.5 was allowed and predicting no change gives 0.70. A change of insulator was 0.69 eV off for electrons, against 0.64, and 0.87 for holes, against 0.92. Without silica, both were about twice as far off as predicting no change. Against internal photoemission, the conduction edges of insulators other than silica lay 0.5 eV too low on silicon, on average, and 0.5 eV too high on germanium. Barriers for holes were 0.7 eV too high on average, and Al₂O₃'s and HfO₂'s on silicon 0.9 to 2.3 eV too high. Nine of the alloy channels weren't compared, SiGe among them. The channel's gap, which the barrier for electrons subtracts, is unchecked, as are the density, the permittivity and the bonds.", "properties": {}}, "caveats": ["The potential feels no long-range field, and it sets where the ions near the interface end up, and so the interface's dipole. Melting eight pairs again in r²SCAN moved their mean barriers by up to 0.7 eV, and the standard errors leave that out.", "A stack has a gap if r²SCAN gives it over 0.3 eV at its one k-point. The others are averaged in, and the mean is unsound if they are the majority.", "By our own rule, a cell is partly crystallised if its cations' strongest Bragg peak is over half a perfect crystal's. Glassy ones have 0.15 to 0.4 of it, and some lie between.", "The hybrid's gaps of these glasses can miss those of real films by about 2 eV either way. Silica's is 9.9 eV against a measured 8.9 (Afanas'ev and Stesmans, 2000)."], "this_stack": {"electron_barrier_ev": 2.096, "hole_barrier_ev": 0.73, "r2scan_gap_at_one_k_point_ev": 0.016}, "mean_of_all_stacks": {"electron_barrier_ev": 1.809, "hole_barrier_ev": 1.017, "percent_with_a_gap": 50.0}, "partly_crystallised": false, "strongest_bragg_peak_of_the_cations": 0.261, "mean_atom_of_the_channel_faces": {"bonds_to_insulator_anions": 1.875, "bonds_to_insulator_cations": 0.0, "bonds_along_the_face": 0.125, "share_with_under_four_bonds": 0.0}, "largest_force_left_ev_angstrom": 0.571, "quench_ps": 13.8, "structure_from_learned_potential": {"lattice_angstrom": [[11.229, 0.0, 0.0], [0.0, 11.229, 0.0], [0.0, 0.0, 33.943]], "sites_fractional": [["Ge", 0.0206, 0.0032, 0.4123], ["Ge", 0.2273, 0.2321, 0.4086], ["Ge", 0.0325, 0.5456, 0.4078], ["Ge", 0.2023, 0.7081, 0.4124], ["Ge", 0.5088, 0.0083, 0.4046], ["Ge", 0.7252, 0.2225, 0.4137], ["Ge", 0.5224, 0.4978, 0.4162], ["Ge", 0.7216, 0.7407, 0.4119], ["Ge", 0.3693, 0.1251, 0.3678], ["Ge", 0.3685, 0.6113, 0.3767], ["Ge", 0.8696, 0.1133, 0.3735], ["Ge", 0.8697, 0.6312, 0.3707], ["Si", 0.1189, 0.3796, 0.37], ["Si", 0.1287, 0.868, 0.3697], ["Si", 0.6299, 0.3708, 0.3707], ["Si", 0.6214, 0.8712, 0.3665], ["Si", 0.2472, 0.9949, 0.33], ["Si", 0.2496, 0.495, 0.3313], ["Si", 0.7493, 0.9948, 0.3302], ["Si", 0.7502, 0.4974, 0.3312], ["Ge", 0.9938, 0.2476, 0.3322], ["Ge", 0.9978, 0.7531, 0.3296], ["Ge", 0.5005, 0.2534, 0.3302], ["Ge", 0.4906, 0.742, 0.3318], ["Ge", 0.1264, 0.1236, 0.2895], ["Ge", 0.3736, 0.3764, 0.2895], ["Ge", 0.1264, 0.6236, 0.2895], ["Ge", 0.3736, 0.8764, 0.2895], ["Ge", 0.6264, 0.1236, 0.2895], ["Ge", 0.8736, 0.3764, 0.2895], ["Ge", 0.6264, 0.6236, 0.2895], ["Ge", 0.8736, 0.8764, 0.2895], ["Ge", 0.0014, 0.9986, 0.2472], ["Ge", 0.2486, 0.2514, 0.2472], ["Ge", 0.0014, 0.4986, 0.2472], ["Ge", 0.2486, 0.7514, 0.2472], ["Ge", 0.5014, 0.9986, 0.2472], ["Ge", 0.7486, 0.2514, 0.2472], ["Ge", 0.5014, 0.4986, 0.2472], ["Ge", 0.7486, 0.7514, 0.2472], ["Ge", 0.3736, 0.1236, 0.2058], ["Ge", 0.3736, 0.6236, 0.2058], ["Ge", 0.8736, 0.1236, 0.2058], ["Ge", 0.8736, 0.6236, 0.2058], ["Si", 0.1264, 0.3764, 0.2058], ["Si", 0.1264, 0.8764, 0.2058], ["Si", 0.6264, 0.3764, 0.2058], ["Si", 0.6264, 0.8764, 0.2058], ["Si", 0.2486, 0.9986, 0.1654], ["Si", 0.2486, 0.4986, 0.1654], ["Si", 0.7486, 0.9986, 0.1654], ["Si", 0.7486, 0.4986, 0.1654], ["Ge", 0.0014, 0.2514, 0.1654], ["Ge", 0.0014, 0.7514, 0.1654], ["Ge", 0.5014, 0.2514, 0.1654], ["Ge", 0.5014, 0.7514, 0.1654], ["Ge", 0.1264, 0.1236, 0.1241], ["Ge", 0.3736, 0.3764, 0.1241], ["Ge", 0.1264, 0.6236, 0.1241], ["Ge", 0.3736, 0.8764, 0.1241], ["Ge", 0.6264, 0.1236, 0.1241], ["Ge", 0.8736, 0.3764, 0.1241], ["Ge", 0.6264, 0.6236, 0.1241], ["Ge", 0.8736, 0.8764, 0.1241], ["Ge", 0.0009, 0.0029, 0.0815], ["Ge", 0.2523, 0.2456, 0.0803], ["Ge", 0.0035, 0.5019, 0.0798], ["Ge", 0.2431, 0.7555, 0.0797], ["Ge", 0.5039, 0.9993, 0.079], ["Ge", 0.7421, 0.2547, 0.0819], ["Ge", 0.4973, 0.5046, 0.0806], ["Ge", 0.7539, 0.7439, 0.0792], ["Ge", 0.3787, 0.1254, 0.0345], ["Ge", 0.3516, 0.6117, 0.0379], ["Ge", 0.8583, 0.1173, 0.0423], ["Ge", 0.8801, 0.6203, 0.0328], ["Si", 0.1281, 0.3723, 0.0409], ["Si", 0.1336, 0.8975, 0.0373], ["Si", 0.6319, 0.3887, 0.0397], ["Si", 0.6319, 0.8706, 0.0386], ["Si", 0.2822, 0.9866, 0.9892], ["Si", 0.2498, 0.4635, 0.9923], ["Si", 0.7619, 0.9824, 0.997], ["Si", 0.7815, 0.4646, 0.993], ["Ge", 0.9859, 0.2504, 0.0063], ["Ge", 0.986, 0.7948, 0.9979], ["Ge", 0.4817, 0.2922, 0.999], ["Ge", 0.4827, 0.7511, 0.0036], ["La", 0.0203, 0.3248, 0.9128], ["La", 0.6688, 0.9068, 0.5997], ["O", 0.1728, 0.0781, 0.5921], ["O", 0.2627, 0.297, 0.454], ["O", 0.1853, 0.4742, 0.7845], ["O", 0.3965, 0.2891, 0.5711], ["O", 0.8941, 0.994, 0.7601], ["O", 0.0653, 0.6123, 0.7002], ["O", 0.5019, 0.4829, 0.8821], ["O", 0.715, 0.3661, 0.5377], ["La", 0.2178, 0.8312, 0.8263], ["La", 0.3852, 0.2086, 0.9072], ["O", 0.2596, 0.0437, 0.7117], ["Y", 0.3849, 0.8459, 0.9208], ["O", 0.1245, 0.1201, 0.4264], ["O", 0.6303, 0.7642, 0.7843], ["La", 0.1133, 0.6507, 0.9109], ["O", 0.9919, 0.5153, 0.8853], ["O", 0.7298, 0.1472, 0.5963], ["O", 0.6314, 0.2348, 0.7904], ["O", 0.3944, 0.6955, 0.7068], ["La", 0.8817, 0.1528, 0.6422], ["N", 0.5897, 0.139, 0.8825], ["N", 0.3696, 0.3904, 0.9732], ["O", 0.767, 0.3545, 0.878], ["O", 0.083, 0.687, 0.6143], ["O", 0.8152, 0.7357, 0.7281], ["La", 0.3625, 0.515, 0.7464], ["O", 0.6541, 0.5109, 0.8168], ["O", 0.0557, 0.1831, 0.9652], ["O", 0.9657, 0.4931, 0.452], ["La", 0.573, 0.2546, 0.7237], ["O", 0.912, 0.1345, 0.9009], ["O", 0.906, 0.4327, 0.7421], ["O", 0.7365, 0.7225, 0.867], ["O", 0.5808, 0.8614, 0.671], ["O", 0.3622, 0.3, 0.7543], ["La", 0.0433, 0.4354, 0.6606], ["O", 0.8719, 0.901, 0.9783], ["N", 0.2657, 0.0133, 0.9398], ["Y", 0.9208, 0.2413, 0.7406], ["La", 0.4638, 0.8326, 0.753], ["O", 0.2869, 0.8769, 0.6256], ["O", 0.4992, 0.7031, 0.9524], ["O", 0.0713, 0.8624, 0.6782], ["O", 0.0015, 0.2369, 0.5174], ["Y", 0.0834, 0.3585, 0.4796], ["O", 0.2857, 0.7273, 0.8847], ["O", 0.8875, 0.6087, 0.8049], ["La", 0.7347, 0.9638, 0.7116], ["O", 0.8754, 0.3554, 0.9786], ["O", 0.4984, 0.0428, 0.6082], ["O", 0.7848, 0.2743, 0.4576], ["La", 0.7664, 0.5087, 0.589], ["N", 0.7696, 0.1742, 0.7], ["O", 0.5587, 0.2875, 0.9513], ["Y", 0.1902, 0.9289, 0.4884], ["O", 0.2313, 0.7594, 0.4593], ["Y", 0.8135, 0.5426, 0.8607], ["La", 0.1366, 0.2682, 0.5709], ["La", 0.5863, 0.9319, 0.4964], ["O", 0.3786, 0.8712, 0.9882], ["O", 0.5232, 0.4241, 0.4613], ["La", 0.4172, 0.0024, 0.6698], ["O", 0.752, 0.9728, 0.8349], ["O", 0.5026, 0.8666, 0.5506], ["O", 0.5732, 0.4378, 0.6217], ["La", 0.0784, 0.9082, 0.6054], ["Y", 0.2605, 0.2396, 0.7041], ["O", 0.2644, 0.4384, 0.6869], ["Y", 0.5264, 0.5018, 0.9422], ["Y", 0.0574, 0.0004, 0.9257], ["O", 0.6137, 0.1126, 0.427], ["O", 0.5881, 0.131, 0.5154], ["Y", 0.3526, 0.9786, 0.5722], ["O", 0.8707, 0.5313, 0.6476], ["O", 0.9637, 0.3071, 0.6072], ["La", 0.7314, 0.5497, 0.754], ["La", 0.5497, 0.6405, 0.6568], ["O", 0.1632, 0.5065, 0.9565], ["O", 0.7733, 0.9355, 0.5372], ["La", 0.2256, 0.2871, 0.8113], ["La", 0.4296, 0.2486, 0.5049], ["La", 0.8331, 0.809, 0.7989], ["O", 0.0586, 0.1814, 0.7861], ["O", 0.0877, 0.7792, 0.7754], ["La", 0.7914, 0.1804, 0.529], ["O", 0.1796, 0.2609, 0.8803], ["N", 0.8233, 0.6109, 0.5285], ["La", 0.7033, 0.9119, 0.8959], ["O", 0.0491, 0.2344, 0.6927], ["N", 0.0519, 0.9321, 0.8626], ["Y", 0.5959, 0.3393, 0.8436], ["O", 0.5636, 0.4867, 0.7194], ["O", 0.8447, 0.9388, 0.6428], ["N", 0.428, 0.2256, 0.6652], ["O", 0.4453, 0.9342, 0.4437], ["La", 0.9016, 0.7932, 0.5115], ["O", 0.1678, 0.4477, 0.5248], ["O", 0.5146, 0.8707, 0.8758], ["O", 0.7047, 0.7014, 0.6169], ["La", 0.9019, 0.7235, 0.666], ["La", 0.5396, 0.0643, 0.8186], ["Y", 0.0386, 0.5804, 0.7631], ["La", 0.5293, 0.6685, 0.8429], ["La", 0.1981, 0.6132, 0.5652], ["O", 0.0556, 0.804, 0.9501], ["La", 0.2265, 0.7083, 0.6663], ["O", 0.7002, 0.0396, 0.9587], ["O", 0.7182, 0.5143, 0.9539], ["O", 0.3674, 0.6118, 0.6213], ["Y", 0.3673, 0.4159, 0.6302], ["Y", 0.722, 0.2121, 0.922], ["O", 0.3193, 0.0621, 0.5137], ["La", 0.7494, 0.4836, 0.4834], ["O", 0.4082, 0.2401, 0.8414], ["O", 0.0076, 0.9358, 0.4585], ["N", 0.1152, 0.8353, 0.5394], ["O", 0.7542, 0.809, 0.4563], ["La", 0.0899, 0.9554, 0.7354], ["O", 0.3838, 0.6836, 0.7949], ["O", 0.356, 0.9506, 0.7994], ["O", 0.1856, 0.4393, 0.6072], ["La", 0.9381, 0.0799, 0.834], ["O", 0.5526, 0.032, 0.7361], ["O", 0.634, 0.6127, 0.4277], ["Y", 0.5546, 0.2324, 0.6068]]}, "structure_after_r2scan": {"lattice_angstrom": [[11.229, 0.0, 0.0], [0.0, 11.229, 0.0], [0.0, 0.0, 33.943]], "sites_fractional": [["Ge", 0.0271, 0.0014, 0.4143], ["Ge", 0.2284, 0.233, 0.4109], ["Ge", 0.0308, 0.5486, 0.4089], ["Ge", 0.2007, 0.7054, 0.4126], ["Ge", 0.4996, 0.0106, 0.4083], ["Ge", 0.7223, 0.2209, 0.4163], ["Ge", 0.5259, 0.4993, 0.4184], ["Ge", 0.7234, 0.7381, 0.4124], ["Ge", 0.3692, 0.1287, 0.3686], ["Ge", 0.3699, 0.6114, 0.3776], ["Ge", 0.8703, 0.1125, 0.376], ["Ge", 0.8697, 0.631, 0.3705], ["Si", 0.1175, 0.3783, 0.3721], ["Si", 0.13, 0.8681, 0.3699], ["Si", 0.6299, 0.3705, 0.3722], ["Si", 0.617, 0.8732, 0.3699], ["Si", 0.248, 0.9961, 0.3303], ["Si", 0.2496, 0.4936, 0.3321], ["Si", 0.7482, 0.9939, 0.3318], ["Si", 0.7494, 0.4967, 0.3315], ["Ge", 0.9941, 0.247, 0.333], ["Ge", 0.9988, 0.7538, 0.3296], ["Ge", 0.5022, 0.2543, 0.3304], ["Ge", 0.4918, 0.7425, 0.3326], ["Ge", 0.1264, 0.1236, 0.2895], ["Ge", 0.3736, 0.3764, 0.2895], ["Ge", 0.1264, 0.6236, 0.2895], ["Ge", 0.3736, 0.8764, 0.2895], ["Ge", 0.6264, 0.1236, 0.2895], ["Ge", 0.8736, 0.3764, 0.2895], ["Ge", 0.6264, 0.6236, 0.2895], ["Ge", 0.8736, 0.8764, 0.2895], ["Ge", 0.0014, 0.9986, 0.2472], ["Ge", 0.2486, 0.2514, 0.2472], ["Ge", 0.0014, 0.4986, 0.2472], ["Ge", 0.2486, 0.7514, 0.2472], ["Ge", 0.5014, 0.9986, 0.2472], ["Ge", 0.7486, 0.2514, 0.2472], ["Ge", 0.5014, 0.4986, 0.2472], ["Ge", 0.7486, 0.7514, 0.2472], ["Ge", 0.3736, 0.1236, 0.2058], ["Ge", 0.3736, 0.6236, 0.2058], ["Ge", 0.8736, 0.1236, 0.2058], ["Ge", 0.8736, 0.6236, 0.2058], ["Si", 0.1264, 0.3764, 0.2058], ["Si", 0.1264, 0.8764, 0.2058], ["Si", 0.6264, 0.3764, 0.2058], ["Si", 0.6264, 0.8764, 0.2058], ["Si", 0.2486, 0.9986, 0.1654], ["Si", 0.2486, 0.4986, 0.1654], ["Si", 0.7486, 0.9986, 0.1654], ["Si", 0.7486, 0.4986, 0.1654], ["Ge", 0.0014, 0.2514, 0.1654], ["Ge", 0.0014, 0.7514, 0.1654], ["Ge", 0.5014, 0.2514, 0.1654], ["Ge", 0.5014, 0.7514, 0.1654], ["Ge", 0.1264, 0.1236, 0.1241], ["Ge", 0.3736, 0.3764, 0.1241], ["Ge", 0.1264, 0.6236, 0.1241], ["Ge", 0.3736, 0.8764, 0.1241], ["Ge", 0.6264, 0.1236, 0.1241], ["Ge", 0.8736, 0.3764, 0.1241], ["Ge", 0.6264, 0.6236, 0.1241], ["Ge", 0.8736, 0.8764, 0.1241], ["Ge", 0.002, 0.0018, 0.0814], ["Ge", 0.2536, 0.2461, 0.0808], ["Ge", 0.0059, 0.501, 0.081], ["Ge", 0.2432, 0.7565, 0.0808], ["Ge", 0.501, 0.0018, 0.081], ["Ge", 0.747, 0.2503, 0.0825], ["Ge", 0.5014, 0.5016, 0.0823], ["Ge", 0.7559, 0.744, 0.0806], ["Ge", 0.3828, 0.1292, 0.0352], ["Ge", 0.3578, 0.6127, 0.0418], ["Ge", 0.8637, 0.1179, 0.0408], ["Ge", 0.8873, 0.6238, 0.035], ["Si", 0.1342, 0.3768, 0.0417], ["Si", 0.137, 0.8984, 0.0371], ["Si", 0.6379, 0.3866, 0.0419], ["Si", 0.6291, 0.873, 0.043], ["Si", 0.2931, 0.9861, 0.9907], ["Si", 0.2618, 0.4753, 0.9956], ["Si", 0.7537, 0.9795, 0.9999], ["Si", 0.7888, 0.4683, 0.9977], ["Ge", 0.995, 0.2547, 0.0068], ["Ge", 0.9867, 0.7972, 0.9987], ["Ge", 0.4887, 0.2973, 0.0003], ["Ge", 0.4863, 0.7517, 0.0085], ["La", 0.9965, 0.3211, 0.9099], ["La", 0.6863, 0.9034, 0.5995], ["O", 0.138, 0.0968, 0.6009], ["O", 0.2661, 0.2964, 0.4564], ["O", 0.2105, 0.4806, 0.7874], ["O", 0.4057, 0.2943, 0.5728], ["O", 0.9072, 0.9953, 0.7621], ["O", 0.0827, 0.6136, 0.701], ["O", 0.5536, 0.5075, 0.883], ["O", 0.7244, 0.3657, 0.5414], ["La", 0.2389, 0.8301, 0.8284], ["La", 0.3981, 0.2065, 0.9082], ["O", 0.286, 0.0282, 0.7167], ["Y", 0.4182, 0.8496, 0.923], ["O", 0.1394, 0.1099, 0.429], ["O", 0.6378, 0.8236, 0.7887], ["La", 0.1222, 0.6608, 0.9112], ["O", 0.007, 0.5156, 0.885], ["O", 0.7471, 0.1413, 0.5961], ["O", 0.6371, 0.2252, 0.7924], ["O", 0.4079, 0.6972, 0.7071], ["La", 0.9031, 0.1495, 0.6413], ["N", 0.5772, 0.157, 0.8801], ["N", 0.3798, 0.3995, 0.9769], ["O", 0.7924, 0.343, 0.8792], ["O", 0.0856, 0.6822, 0.6135], ["O", 0.8185, 0.7362, 0.7273], ["La", 0.3874, 0.5132, 0.7469], ["O", 0.6739, 0.5087, 0.8106], ["O", 0.0634, 0.1959, 0.9647], ["O", 0.9699, 0.5105, 0.4558], ["La", 0.5892, 0.2449, 0.7241], ["O", 0.9007, 0.1045, 0.9061], ["O", 0.9486, 0.4162, 0.7428], ["O", 0.7771, 0.7143, 0.8639], ["O", 0.5964, 0.8583, 0.6671], ["O", 0.3751, 0.2957, 0.7567], ["La", 0.0503, 0.4319, 0.6671], ["O", 0.8526, 0.8811, 0.9855], ["N", 0.2866, 0.0148, 0.942], ["Y", 0.9425, 0.2231, 0.7408], ["La", 0.4607, 0.8473, 0.7532], ["O", 0.297, 0.8801, 0.6249], ["O", 0.5111, 0.7023, 0.9589], ["O", 0.0851, 0.8613, 0.6767], ["O", 0.0055, 0.2571, 0.5184], ["Y", 0.093, 0.3752, 0.4809], ["O", 0.3046, 0.7383, 0.8895], ["O", 0.9069, 0.6047, 0.7993], ["La", 0.7458, 0.9574, 0.7106], ["O", 0.8835, 0.3625, 0.9834], ["O", 0.509, 0.0366, 0.6054], ["O", 0.7827, 0.2753, 0.4598], ["La", 0.7868, 0.4881, 0.5961], ["N", 0.7891, 0.1691, 0.6998], ["O", 0.5668, 0.2863, 0.9533], ["Y", 0.2216, 0.9369, 0.4834], ["O", 0.2252, 0.7516, 0.4603], ["Y", 0.8311, 0.5326, 0.8533], ["La", 0.1387, 0.2789, 0.573], ["La", 0.6058, 0.9368, 0.4953], ["O", 0.3839, 0.8688, 0.9918], ["O", 0.5251, 0.4274, 0.4639], ["La", 0.4334, 0.997, 0.6671], ["O", 0.7845, 0.9701, 0.8415], ["O", 0.5212, 0.8598, 0.5469], ["O", 0.5914, 0.4278, 0.623], ["La", 0.0932, 0.9068, 0.6056], ["Y", 0.2753, 0.2304, 0.7068], ["O", 0.2796, 0.4279, 0.69], ["Y", 0.5425, 0.508, 0.9428], ["Y", 0.0847, 0.0202, 0.9214], ["O", 0.6098, 0.1119, 0.431], ["O", 0.5973, 0.1308, 0.5205], ["Y", 0.3671, 0.9553, 0.568], ["O", 0.8559, 0.5251, 0.6658], ["O", 0.9559, 0.3339, 0.6104], ["La", 0.7714, 0.5314, 0.7429], ["La", 0.5697, 0.6357, 0.6578], ["O", 0.1824, 0.5384, 0.962], ["O", 0.7949, 0.9336, 0.5344], ["La", 0.2357, 0.2913, 0.8113], ["La", 0.4353, 0.2495, 0.5069], ["La", 0.8501, 0.8084, 0.7968], ["O", 0.0896, 0.1648, 0.7818], ["O", 0.1118, 0.7812, 0.7756], ["La", 0.8051, 0.18, 0.5297], ["O", 0.129, 0.2107, 0.8765], ["N", 0.8341, 0.6117, 0.531], ["La", 0.7658, 0.8855, 0.9009], ["O", 0.0685, 0.2227, 0.6927], ["N", 0.0729, 0.9258, 0.8637], ["Y", 0.5961, 0.343, 0.8416], ["O", 0.5822, 0.4844, 0.7179], ["O", 0.8537, 0.9355, 0.6434], ["N", 0.443, 0.2201, 0.6658], ["O", 0.4304, 0.9477, 0.4494], ["La", 0.9158, 0.7902, 0.5077], ["O", 0.1827, 0.4545, 0.5269], ["O", 0.5664, 0.8588, 0.8842], ["O", 0.7292, 0.6941, 0.6176], ["La", 0.9131, 0.7224, 0.6639], ["La", 0.5889, 0.0373, 0.8205], ["Y", 0.0672, 0.5817, 0.7638], ["La", 0.5599, 0.6798, 0.8399], ["La", 0.2195, 0.6127, 0.5679], ["O", 0.0411, 0.8119, 0.9495], ["La", 0.2413, 0.7052, 0.6665], ["O", 0.6929, 0.0296, 0.9605], ["O", 0.7268, 0.5226, 0.9596], ["O", 0.3846, 0.6074, 0.6227], ["Y", 0.3818, 0.4091, 0.6319], ["Y", 0.719, 0.1963, 0.9196], ["O", 0.3238, 0.0725, 0.5176], ["La", 0.7512, 0.4844, 0.4875], ["O", 0.3981, 0.305, 0.8518], ["O", 0.0213, 0.9336, 0.4609], ["N", 0.1816, 0.8483, 0.5416], ["O", 0.764, 0.805, 0.457], ["La", 0.1041, 0.9543, 0.7348], ["O", 0.4071, 0.687, 0.7946], ["O", 0.3892, 0.9509, 0.8104], ["O", 0.1972, 0.4393, 0.6115], ["La", 0.9691, 0.0791, 0.8354], ["O", 0.5649, 0.0318, 0.7323], ["O", 0.6368, 0.6135, 0.4309], ["Y", 0.5687, 0.2247, 0.6036]]}, "definitions": "The barrier for holes is the channel's valence edge less the insulator's, and that for electrons is the insulator's conduction edge less the channel's. By our own rule, the glass's valence edge passes over one filled level for every 20 anions, which in oxides usually puts it 0.2 to 0.7 eV under the highest, and with nitrogen can put it further. Its conduction edge passes over up to as many empty levels that are spread over fewer than ten atoms.", "run_times": ["r²SCAN and HSE06 on the channel's crystal in our DFT code (8 atoms): 227 s on 16 vCPUs (AMD EPYC).", "melt, quench and vibrations of the glass with PET-MAD, 6 runs (97 atoms): 717 to 2,381 s each on 4 vCPUs (AMD EPYC, Intel Xeon).", "r²SCAN relaxation of the glass in our DFT code, 6 runs (97 atoms): 294 to 892 s each on 16 vCPUs (AMD EPYC, Intel Xeon).", "levels of the glass in our DFT code, once with HSE06 and twice with dielectric-dependent PBE0, 6 runs (97 atoms): 298 to 905 s each on 16 vCPUs (AMD EPYC, Intel Xeon).", "melt and quench of the insulator on the channel with PET-MAD, 10 runs (215 atoms): 1,024 to 1,356 s each on 16 vCPUs (AMD EPYC).", "r²SCAN relaxation of the stack in our DFT code, 10 runs (215 atoms): 287 to 851 s each on 16 vCPUs (AMD EPYC, Intel Xeon)."]}